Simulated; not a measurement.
{"formula": "Sc2Zn15In2", "space_group": "R-3m", "property": "optical response and colour of a metal", "method": {"name": "r²SCAN", "program": "dft", "known_error": "In our tests on 21 metals, its reflectance near 633 nm missed the measured one by 4 percentage points in the median, but by 19 to 28 in copper, TiN and AuAl₂, and in an earlier test by 38 in VN."}, "notes": ["The spectrum is that of independent particles, without local fields or spin–orbit coupling. The free electrons' damping isn't calculated, but taken as 0.1 eV. The transitions between bands are smeared by 0.1 eV, and their lifetimes, which would smooth peaks and dips, are left out.", "A reflectance is a flat surface's at normal incidence, and the colour is that of its mirror reflection in daylight. They and ε are means over polarisations. The film is free-standing and has that mean ε, and the sunlight is AM1.5G. The sphere is far smaller than the wavelength, and a value for a range is a mean over photon energy. The dip is the lowest clear local minimum from 390 to 750 nm, and its place is only rough.", "The lowest plasmon is taken as the first energy at which ε₁ rises through zero with an ε₂ under 2, or under 5 if that zero is sharp. The strongest peak of energy loss can lie far higher. Over 8 eV ε₁ often grazes zero, so the plasmon can be many eV wide, and another zero could have counted. Its energy hasn't been tested against measurement."], "structure": {"cell": {"a": 9.009, "c": 12.895}, "sites": [["Sc", "6c", 0, 0, 0.3455], ["Zn", "9d", 0.5, 0, 0.5], ["Zn", "18f", 0.3202, 0, 0], ["Zn", "18h", 0.1574, 0.8426, 0.4915], ["In", "6c", 0, 0, 0.1075]], "relaxed_in": "r²SCAN", "starting_structure": "a guess, made by putting other elements into a known structure and scaling its cell"}, "values": {"unscreened_plasma_energy_of_free_electrons_eV": 4.3, "least_unscreened_plasma_energy_over_polarisations_eV": 4.02, "polarisation_of_plasmon_and_onset": "along c", "lowest_plasmon_eV": 12.54, "interband_onset_eV": null, "reflectance_percent": {"450 nm": 70, "550 nm": 65, "633 nm": 62, "650 nm": 62}, "permittivity_at_633_nm": {"ε1": 4.1, "ε2": 38}, "dip_in_reflectance": {"wavelength_nm": 690, "reflectance_percent": 61}, "interband_ε2": {"0.5 eV": 61, "0.75 eV": 51, "1 eV": 48, "1.25 eV": 41, "1.5 eV": 38, "2 eV": 38, "3 eV": 24, "5 eV": 4.0}, "colour_CIELAB": {"L*": 84, "a*": 0, "b*": -4, "C*": 4}, "sunlight_absorbed_by_an_opaque_piece_percent": 35, "daylight_through_a_10_nm_film_percent": 10, "width_of_hyperbolic_range_eV": 0.0, "absorption_of_a_small_sphere_in_water_um2_per_um3": {"400 to 700 nm": 7.3, "700 to 1350 nm": 3.4}, "mean_interband_ε2_from_800_to_2500_nm": 46}, "ground_state": {"method": "r²SCAN", "program": "dft", "energy_above_hull_meV_per_atom": 38, "magnetic_order": "none"}, "notes_on_the_results": {"notes": ["The free electrons' plasma energy is 4.30 eV (4.0 across c and 4.8 along c). The plasmon is given for light polarised along c, where the crystal conducts best. That polarisation's ε₁ first rises through zero at 1.10 eV, but with an ε₂ of 29 that is too damped to count as a plasmon. The lowest zero that is sharp, or has little loss, is the plasmon at 12.54 eV.", "For light polarised along c, the ε₂ of the transitions between bands is already over 1 at 0.3 eV, the lowest energy that is looked at, so no onset is given. A clear window, in which it stays under 1 just above the plasmon, is looked for only where the plasmon lies under 5 eV.", "At 633 nm, depending on the polarisation, it reflects 63% across c and 59% along c, a contrast of 4 points.", "The absorption of a small sphere of it in water has no strong, clear peak between 0.5 and 5 eV, but rises to 48 μm² per μm³ by 5 eV. The sphere's plasmon needs ε₁ near −3.5 and a small ε₂.", "From 2.10 eV to 2.55 eV, ε₁ is negative for one polarisation and positive for another, and that is the widest of several such stretches. But to count as hyperbolic it has to be larger in size than ε₂ in both, and no such range is 0.05 eV wide. Within that stretch it comes nearest at 2.24 eV, where ε is −4.7 + 41i across c and 3.9 + 35i along c."]}, "run_times": {"this_property": ["r²SCAN single point with independent-particle optics (19 atoms, 200 k-points, 217 bands, k·p interpolation between the k-points): 4.2 min on 4 vCPUs (Intel Xeon)."]}}